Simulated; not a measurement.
{"material": "Ti₂AlC on 6H-SiC(0001)", "family": "contacts to silicon carbide", "design": {"semiconductor": "6H-SiC", "face": "(0001)", "contact": "Ti2AlC"}, "name": "Ti₂AlC on 6H-SiC(0001)", "semiconductor": "6H-SiC", "semiconductor_face": "(0001)", "contact": "Ti2AlC", "contact_structure": "MAX phase", "contact_space_group": "P6_3/mmc", "spin": "none, so any magnetic order is left out", "terminating_element": null, "segregated_element": null, "method": "Periodic cells of alternating semiconductor and contact, each with two interfaces and its own orientation of the contact, which takes the strain. The learned potential PET-MAD chose each cell's endings and arrangement. Our DFT code then relaxed all but the semiconductor's middle in r²SCAN (PAW, 480 eV). A barrier joins r²SCAN's Fermi level to the bulk's HSE06 band edges through the electrostatic potential in that middle, with spin–orbit coupling in the valence edge. It is the named face's, and the interface energy is the mean of that face's and the opposite one's. The interface energy is against the bulk semiconductor and the strained contact, whose strain energy is the learned potential's, at the chemical potentials given, which are in the middle of any range that is left free, and against the pure element for any added atoms. That with no reservoir has each cell at the potentials that favour it least, of those that the two crystals allow. A relaxation has settled once its forces are under 0.12 eV/Å and the next step promises under 0.03 eV, or once they are under 0.35 eV/Å and two steps have gained under 0.03 eV.", "check_against_measurements": {"summary": "This method failed its comparison with measurements on such contacts. Against 8 published barriers of cleanly laid or reacted contacts on bare 6H-SiC, it was 0.39 eV off (root mean square), and 0.18 eV too high on average. Seven more, on oxygen-covered 3C-SiC, were 0.71 eV too low. Over all 15, the difference between two contacts was 0.51 eV off, which is worse than the 0.41 eV of predicting none, and had the right sign in only 12 of 23 pairs that differ by 0.2 eV or more. Most compounds, and interface energies, are unchecked. The calculated gaps are 0.11 to 0.14 eV under the measured ones in Hara's thesis (Kyoto University). So these values are this method's, and aren't known to be a real contact's.", "properties": {}}, "notes": ["on this polar face the barrier is rough, as the potential's slope in the semiconductor's middle is followed in a straight line to the face", "every interface is clean and at 0 K; the search lets the outer 3 to 4 Å of each crystal mix, which for a reactive metal can take up most or all of the contact, as that may be only 11 Å thick", "the search is short and can miss the lowest arrangement, and the barriers have no image lowering or band bending", "the k-mesh is shifted to leave out the zone's centre, so states at a band's very edge aren't sampled; a negative barrier means that the Fermi level lies in the band, and its size is rough", "VASP supplied the band edges' small steps from the k-mesh to the true extrema, and the spin–orbit shift", "the search could add or remove outer atoms, so the element that meets the contact needn't be the one that usually ends this face"], "caution": "Some of these results are doubtful; see the notes after them.", "electron_barrier_eV": 0.76, "hole_barrier_eV": 2.15, "hse06_band_gap_eV": 2.91, "interface_energy_J_per_m2": -0.99, "interface_energy_with_no_reservoir_J_per_m2": 0.46, "values_are": "means over the cells", "cells_without_a_result": 0, "barrier_standard_error_eV": 0.27, "barrier_standard_error_is": "from the 0.27 eV by which such a contact's cells usually scatter", "chemical_potentials_against_the_elements_eV": {"Si": -0.36, "C": -0.36, "Ti": -0.74, "Al": -1.48}, "cells": [{"contact_face": "(0001)", "contact_strains_percent": [0.7, 0.7], "area_angstrom2": 24.6, "formula": "C36Al6Si27Ti18", "electron_barrier_eV": 0.76, "hole_barrier_eV": 2.15, "interface_energy_J_per_m2": -0.99, "rough_electron_barrier_at_the_opposite_face_eV": 0.22, "k_mesh": [6, 6, 1], "largest_force_eV_per_angstrom": 0.093, "relaxation_settled": true, "thickest_mixed_layer_angstrom": 0.0, "contact_atoms": 33, "contact_atoms_over_3.6_angstrom_from_the_semiconductors": 24, "structure_from_the_learned_potential": {"lattice_angstrom": [[0.0, 5.329, 0.0], [-4.615, -2.664, 0.0], [1.536, -0.89, 40.375]], "species": ["Ti", "Ti", "Ti", "C", "C", "C", "Ti", "Ti", "Ti", "C", "C", "C", "Si", "Si", "Si", "C", "C", "C", "Si", "Si", "Si", "C", "C", "C", "Si", "Si", "Si", "C", "C", "C", "Si", "Si", "Si", "C", "C", "C", "Si", "Si", "Si", "C", "C", "C", "Si", "Si", "Si", "C", "C", "C", "Si", "Si", "Si", "C", "C", "C", "Si", "Si", "Si", "C", "C", "C", "Si", "Si", "Si", "Ti", "Ti", "Ti", "C", "C", "C", "Ti", "Ti", "Ti", "Al", "Al", "Al", "Ti", "Ti", "Ti", "C", "C", "C", "Ti", "Ti", "Ti", "Al", "Al", "Al"], "cartesian_positions_angstrom": [[-1.539, 0.885, -14.323], [-0.001, 3.55, -14.323], [-3.078, 3.55, -14.323], [-1.539, 4.437, -13.188], [-3.078, 1.772, -13.188], [-0.001, 1.772, -13.188], [-1.54, 2.661, -12.021], [-0.001, -0.003, -12.021], [-3.078, -0.003, -12.021], [-3.077, 3.551, -10.41], [-1.539, 0.887, -10.41], [-4.616, 0.887, -10.41], [-0.001, 1.776, -9.737], [-1.539, 4.44, -9.737], [-3.077, 1.776, -9.737], [-4.616, -0.889, -7.868], [-3.077, 1.776, -7.868], [-1.539, -0.888, -7.868], [-0.001, -0.001, -7.228], [-1.539, 2.664, -7.228], [-3.078, -0.001, -7.228], [-3.078, -0.0, -5.347], [-0.001, -0.0, -5.347], [-1.539, 2.664, -5.347], [-0.001, 1.776, -4.713], [-1.539, 4.44, -4.713], [-3.077, 1.776, -4.713], [0.0, 1.776, -2.831], [-1.538, 4.441, -2.831], [-3.077, 1.776, -2.831], [-1.538, 0.888, -2.204], [-3.077, -1.776, -2.204], [0.0, 3.553, -2.204], [-1.538, 0.888, -0.317], [-3.077, -1.776, -0.317], [0.0, 3.553, -0.317], [-3.077, 0.0, 0.314], [0.0, 0.0, 0.314], [-1.538, 2.664, 0.314], [-3.077, 0.0, 2.206], [0.0, 0.0, 2.206], [-1.538, 2.664, 2.206], [-1.538, 0.888, 2.831], [-3.077, -1.776, 2.831], [0.0, 3.553, 2.831], [-1.538, 0.889, 4.727], [-3.077, -1.776, 4.726], [0.0, 3.554, 4.726], [0.0, 1.777, 5.344], [-1.538, 4.441, 5.344], [-3.076, 1.777, 5.344], [-4.615, -0.886, 7.246], [-1.538, 4.442, 7.246], [-3.077, 1.778, 7.246], [-1.538, 2.666, 7.861], [-3.076, 0.002, 7.861], [-4.615, 2.666, 7.861], [-1.542, 2.665, 9.773], [-0.003, 5.329, 9.773], [-3.08, 0.0, 9.773], [-1.541, 4.441, 10.37], [-3.079, 1.776, 10.37], [-0.002, 1.776, 10.37], [-1.538, 2.666, 12.357], [-4.615, 2.666, 12.357], [-3.077, 0.001, 12.357], [-1.538, 0.888, 13.558], [-4.614, 0.888, 13.558], [-3.076, 3.552, 13.558], [-4.614, -0.888, 14.68], [-1.538, 4.44, 14.68], [-3.076, 1.776, 14.68], [-3.079, 0.001, 16.958], [-4.618, 2.666, 16.958], [-1.541, 2.666, 16.958], [-0.004, 1.774, 19.224], [-1.543, 4.438, 19.224], [-3.081, 1.774, 19.224], [-0.004, 3.55, 20.367], [-1.542, 0.886, 20.367], [-3.081, 3.55, 20.367], [-3.081, -0.002, 21.509], [-0.005, 5.327, 21.509], [-1.543, 2.662, 21.509], [-0.005, 1.775, 23.78], [-1.544, 4.439, 23.78], [-3.082, 1.775, 23.78]]}, "structure_relaxed_in_r2scan": {"lattice_angstrom": [[0.0, 5.329, 0.0], [-4.615, -2.664, 0.0], [1.534, -0.893, 40.384]], "species": ["Ti", "Ti", "Ti", "C", "C", "C", "Ti", "Ti", "Ti", "C", "C", "C", "Si", "Si", "Si", "C", "C", "C", "Si", "Si", "Si", "C", "C", "C", "Si", "Si", "Si", "C", "C", "C", "Si", "Si", "Si", "C", "C", "C", "Si", "Si", "Si", "C", "C", "C", "Si", "Si", "Si", "C", "C", "C", "Si", "Si", "Si", "C", "C", "C", "Si", "Si", "Si", "C", "C", "C", "Si", "Si", "Si", "Ti", "Ti", "Ti", "C", "C", "C", "Ti", "Ti", "Ti", "Al", "Al", "Al", "Ti", "Ti", "Ti", "C", "C", "C", "Ti", "Ti", "Ti", "Al", "Al", "Al"], "cartesian_positions_angstrom": [[-1.537, 0.89, -14.32], [0.001, 3.554, -14.32], [-3.076, 3.554, -14.32], [-1.538, 4.443, -13.193], [-3.076, 1.778, -13.193], [0.0, 1.778, -13.193], [-1.539, 2.667, -12.035], [-0.0, 0.003, -12.035], [-3.077, 0.003, -12.035], [-3.076, 3.555, -10.406], [-1.538, 0.891, -10.406], [-4.615, 0.891, -10.406], [0.001, 1.779, -9.754], [-1.538, 4.443, -9.754], [-3.076, 1.779, -9.754], [-4.615, -0.887, -7.87], [-3.077, 1.777, -7.87], [-1.538, -0.887, -7.87], [0.0, 0.002, -7.235], [-1.538, 2.666, -7.235], [-3.077, 0.001, -7.234], [-3.076, 0.0, -5.346], [0.0, 0.0, -5.346], [-1.538, 2.665, -5.346], [0.001, 1.777, -4.715], [-1.538, 4.441, -4.715], [-3.076, 1.777, -4.715], [0.0, 1.776, -2.831], [-1.538, 4.441, -2.831], [-3.077, 1.776, -2.831], [-1.538, 0.888, -2.204], [-3.077, -1.776, -2.204], [0.0, 3.553, -2.204], [-1.538, 0.888, -0.317], [-3.077, -1.776, -0.317], [0.0, 3.553, -0.317], [-3.077, 0.0, 0.314], [0.0, 0.0, 0.314], [-1.538, 2.664, 0.314], [-3.077, 0.0, 2.206], [0.0, 0.0, 2.206], [-1.538, 2.664, 2.206], [-1.538, 0.888, 2.831], [-3.077, -1.776, 2.831], [0.0, 3.553, 2.831], [-1.54, 0.887, 4.717], [-3.078, -1.777, 4.717], [-0.002, 3.552, 4.717], [-0.001, 1.776, 5.343], [-1.54, 4.44, 5.343], [-3.078, 1.775, 5.343], [-4.616, -0.888, 7.231], [-1.539, 4.441, 7.231], [-3.078, 1.777, 7.231], [-1.539, 2.665, 7.86], [-3.077, 0.0, 7.86], [-4.616, 2.665, 7.86], [-1.54, 2.664, 9.747], [-0.002, 5.328, 9.747], [-3.079, -0.001, 9.747], [-1.541, 4.44, 10.385], [-3.079, 1.776, 10.385], [-0.002, 1.776, 10.385], [-1.539, 2.662, 12.403], [-4.616, 2.662, 12.403], [-3.078, -0.002, 12.403], [-1.539, 0.886, 13.602], [-4.616, 0.886, 13.602], [-3.078, 3.55, 13.602], [-4.619, -0.889, 14.713], [-1.542, 4.44, 14.713], [-3.08, 1.775, 14.713], [-3.084, 0.0, 16.991], [-4.623, 2.665, 16.991], [-1.546, 2.665, 16.991], [-0.002, 1.773, 19.254], [-1.54, 4.437, 19.254], [-3.079, 1.773, 19.254], [-0.004, 3.55, 20.4], [-1.542, 0.886, 20.399], [-3.08, 3.55, 20.4], [-3.081, -0.002, 21.539], [-0.004, 5.326, 21.539], [-1.542, 2.662, 21.539], [0.003, 1.769, 23.81], [-1.535, 4.434, 23.81], [-3.074, 1.769, 23.81]]}}], "notes_on_the_results": {"notes": ["a negative interface energy may mean that the two crystals gain by reacting, or may come from where a free chemical potential was put in its range. The barrier is that of the arrangements found, and another search could give a different one", "the search could add or remove atoms at the chemical potentials given, as if from a reservoir, and the interface energy includes what that gained; had the two crystals been their only source, with pure elements left over, the same cells would give 0.46 J/m², or less if those elements reacted in turn"]}, "run_times": ["structure search with the learned potential PET-MAD, 2 runs (87 to 231 atoms): 544 to 1,621 s each on 16 vCPUs (AMD EPYC).", "r²SCAN relaxation in our DFT code (87 atoms): 97 s on 16 vCPUs (AMD EPYC).", "r²SCAN single point in our DFT code (87 atoms): 208 s on 16 vCPUs (AMD EPYC)."]}